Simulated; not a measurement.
{"formula": "LiTl2SnBr6", "space_group": "P2_1/c", "property": "Mössbauer parameters", "of": {"nucleus": "119Sn"}, "method": {"name": "r²SCAN+rVV10", "program": "dft", "known_error": "In our tests its isomer shifts missed 27 measured ones by 0.12 mm/s on average, and its splittings were typically a quarter off, and too large for tin(II)."}, "notes": ["The parameters are for atoms at rest. Velocities are for the γ ray of 23.87 keV. The splitting has the sign of eQVzz, for the excited level's tabulated quadrupole moment Q of −132 mb (Stone, IAEA, INDC(NDS)-0833, 2021).", "The hyperfine field rests on the calculated magnetic order, leaves out its orbital and dipolar parts, and isn't given as a value. At Sb in Pd₂MnSb it was 15% too large (Phys. Rev. C 13, OSTI 7362589).", "The isomer shift is against CaSnO₃ or SnO₂, from the density at the nucleus by a straight line that is fitted to the measured shifts of 27 sites. How well it ranks similar crystals hasn't been tested.", "Spin–orbit coupling is left out, which can move the gradients at and beside Tl and Sn. In our tests it moved some heavy elements' by next to nothing, and Bi's in Bi₂Se₃ by over half.", "The gradients are those of the magnetic state, whose order, uneven filling of the orbitals or slight distortion can give a site a gradient or an asymmetry that the structure's symmetry forbids.", "The remaining notes are on the crystal's structure and ground state.", "r²SCAN+rVV10 can choose the wrong magnetic order, or give one to a crystal that really has none."], "caution": "The crystal's structure or ground state is in some doubt; see the notes after the results.", "structure": {"cell": {"a": 7.272, "b": 7.724, "c": 12.903, "beta": 123.94}, "sites": [["Li", "2a", 0, 0, 0], ["Tl", "4e", 0.2213, 0.0803, 0.7499], ["Sn", "2d", 0.5, 0, 0.5], ["Br", "4e", 0.148, 0.196, 0.4615], ["Br", "4e", 0.2729, 0.693, 0.465], ["Br", "4e", 0.3258, 0.0024, 0.2466]], "relaxed_in": "r²SCAN+rVV10", "starting_structure": "a calculated one from the Alexandria database"}, "values": {"sites": {"Sn": {"isomer_shift_mm_per_s": 2.84, "quadrupole_splitting_mm_per_s": 0.09, "Vzz_1e21_V_per_m2": -0.95, "asymmetry": 0.75, "Vzz_axis": "at 15° to its shortest bond (to Br)", "contact_hyperfine_field_T": null}}}, "ground_state": {"method": "r²SCAN+rVV10", "program": "dft", "energy_above_hull_meV_per_atom": 60, "magnetic_order": "antiferromagnetic"}, "notes_on_the_results": {"notes": ["At Sn the calculation gives a contact hyperfine field of size 521.2 T.", "By Löwdin's projections, Sn's valence shell holds 1.59 s and 1.67 p electrons, of which the p orbital along the axis of Vzz holds 0.56 electrons, and the two across it 0.55 each on average. These counts move charge from anions to cations, so they compare only between sites with like neighbours, and to about 0.03 electron. In our tests an imbalance of under 0.2 electron followed the gradient poorly. In a few test crystals an s electron was worth about +3.6 mm/s of shift, and a p electron −0.4.", "The remaining notes are on the crystal's structure and ground state.", "In r²SCAN+rVV10, a gap as narrow as this crystal's is often half the real one, or less."]}, "run_times": {"this_property": ["r²SCAN+rVV10 single point with electric field gradients, 2 runs (20 atoms, spin-polarised): 50 s (150 k-points) and 6.0 min (336 k-points) on 16 vCPUs.", "r²SCAN+rVV10 single point (20 atoms, 150 k-points, spin-polarised): 2.9 min on 16 vCPUs (Intel Xeon).", "Together these used 2.6 vCPU-hours."]}}